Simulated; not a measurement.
{"material": "amorphous SiO₂/largely crystalline HfO₂ with an oxide layer of Ti", "family": "dipole layers between amorphous silica and largely crystalline hafnia", "design": {"dopant": "Ti", "codopant": null, "share": 50}, "added_cations_1e14_per_cm2": {"Ti": 7.26}, "method": "Learned potentials made this structure. NEP89 quenched the two films, and PET-MAD relaxed them, and then, with every mass set to 25 u, melted the middle of the stack at 5000 K, held it at 3200 K for 4.5 ps, cooled it to 1400 K in 9 ps and then to 100 K, and relaxed it. r²SCAN at 500 eV (PAW, Γ point, dipole correction) then relaxed it for up to 12 steps, towards 0.12 eV/Å. Atoms tagged 0 stayed where the potentials put them, and those tagged 2 moved as one body. The undoped stacks' and crystalline oxides' values were calculated beforehand in the DFT code, with the same PAW files. A threshold shift is the vacuum step of a blank, which is the same stack with a layer of HfO₂, less this stack's.", "check_against_measurements": "This method missed its check: for six elements, differences between mean shifts were 0.32 V off, where 0.25 was allowed and predicting no change gives 0.44. That supports a large change's direction, and not its size. The other quantities are unchecked. Measured with Ti alone, in other stacks: about +0.25 V for 1 nm of its oxide (Maeng et al., Applied Physics Letters 96, 082905, 2010).", "limits": "There is no silicon channel, gate metal or fixed charge, and the layer was put at the interface by hand. The potentials have no explicit long-range electrostatics. PET-MAD's energies favour large dipoles more than r²SCAN's do, so it probably exaggerates differences between layers. The slab's free faces can set its gap. The melt's height is fixed by an assumed volume for each oxide, which the added thickness mostly repeats.", "note": "This is one small glass. Its step scatters from glass to glass by 0.6 to 1.2 V, depending on the layer, so only the mean of many is a prediction. A state's shares are as the DFT code divides it among the atoms, and another division would give other shares.", "zero_of_the_shifts": "The blank only adds HfO₂ to HfO₂, which should shift nothing, yet its vacuum step lies 0.26 ± 0.05 V from that of the stack with no layer, for an unknown cause. So the zero of these shifts is unsure by about that much, and those from the blank were mostly more negative than the measured ones. This layer's mean shift is negative from the blank and positive from the stack with no layer, so the calculation doesn't show which way it moves a threshold.", "threshold_shift_of_all_cells_V": {"mean": -0.029, "standard_error": 0.062, "cells": 127, "mean_from_the_stack_with_no_layer": 0.234}, "r2SCAN": {"vacuum_step_hafnia_less_silica_eV": -1.135, "slab_gap_eV": 3.031, "highest_filled_state_shares": {"Si": 0.0, "O": 0.95, "Hf": 0.05, "Ti": 0.0}, "lowest_empty_state_shares": {"Si": 0.01, "O": 0.2, "Hf": 0.01, "Ti": 0.78}, "threshold_shift_V": -0.261, "largest_force_left_eV_per_angstrom": 0.08, "dopants": {"Ti": {"effective_coordination_number": 4.41, "oxygen_bond_angstrom": 1.866, "share_of_its_oxygens_on_Si": 0.43, "share_of_its_oxygens_on_Hf": 0.39}}, "Si_O_Si_bridges": 40, "oxygens_on_one_Si": 16, "O_O_bonds": 0}, "structure_from_the_learned_potentials": {"cell_angstrom": [10.5, 10.5, 29.0], "elements": "Si O O Si O O O O O O O O O O Si O O O O Si O Si O Si O O O Si O O Si O Si Si O O O O O Si O O Si Si Si Si Si O O O O O O Si Si O O O Si Si Si Si O O O O O O Si Si O O O O Hf O O Hf Hf O O Hf O O O O O Hf Hf O O Hf Hf O O Hf O O O O O Hf O O O Hf Hf Hf O O Hf O O O Hf O O O O O O O O Hf O Hf Hf Hf Hf O O O O O O O O Hf Hf Hf Hf O O O O Ti O O O Ti Ti Ti Ti Ti Ti O O O O O O O O O O O O Ti", "tags": "100111110011010010000000101011011001100100010100000110010011110011111001221221222221111112221121211121212221121212221122112211212111221212221111111111111111111111111111", "positions_angstrom": [[5.468, 4.922, 9.868], [6.033, 1.217, 6.385], [3.886, 8.082, 8.701], [2.94, 3.411, 10.96], [2.837, 2.028, 10.118], [0.765, 9.295, 11.842], [7.798, 9.606, 10.331], [6.599, 3.826, 9.9], [4.447, 2.524, 8.111], [1.002, 2.716, 5.348], [3.166, 3.039, 12.531], [8.188, 3.028, 11.852], [8.086, 0.843, 8.07], [1.612, 7.845, 9.892], [3.244, 1.565, 8.641], [6.092, 9.52, 7.917], [1.616, 4.274, 10.982], [9.304, 9.105, 8.119], [6.905, 5.936, 6.113], [1.547, 9.244, 5.952], [5.449, 5.414, 8.364], [9.769, 4.477, 8.58], [0.288, 3.91, 7.48], [2.596, 6.413, 6.075], [7.513, 7.857, 15.638], [10.462, 9.365, 5.672], [6.917, 1.411, 10.414], [6.982, 0.121, 7.087], [3.008, 1.989, 17.359], [4.043, 4.341, 10.305], [2.14, 1.703, 5.963], [10.189, 4.442, 12.739], [6.113, 5.697, 12.513], [4.805, 9.402, 8.888], [7.857, 9.764, 6.019], [8.965, 3.156, 9.255], [5.456, 6.896, 13.359], [8.753, 5.523, 7.89], [1.642, 5.239, 5.477], [4.918, 0.048, 13.739], [5.622, 3.816, 6.212], [9.032, 7.354, 6.056], [8.516, 5.862, 6.326], [6.551, 10.448, 11.021], [4.952, 2.414, 6.561], [10.461, 0.174, 11.592], [9.152, 8.893, 6.484], [4.192, 6.049, 6.055], [2.104, 0.169, 5.411], [2.278, 7.878, 5.37], [9.487, 4.816, 5.465], [6.122, 0.055, 12.607], [9.984, 0.369, 10.048], [5.515, 5.344, 6.728], [2.284, 7.912, 8.452], [5.246, 9.693, 10.409], [2.138, 6.531, 7.63], [2.01, 1.713, 7.599], [8.775, 10.245, 9.156], [1.499, 7.909, 11.5], [0.342, 5.141, 11.41], [7.751, 2.825, 10.311], [3.814, 0.082, 8.479], [1.738, 9.137, 7.555], [10.153, 5.285, 9.943], [10.228, 9.564, 15.346], [5.832, 6.059, 10.953], [2.346, 7.619, 15.4], [7.212, 9.289, 16.299], [0.465, 4.179, 5.89], [3.65, 2.209, 5.613], [7.692, 5.535, 12.787], [7.368, 10.138, 23.586], [2.12, 3.127, 23.603], [6.902, 6.055, 16.243], [2.121, 10.132, 23.591], [4.564, 6.624, 23.652], [2.161, 8.435, 19.408], [5.993, 3.127, 22.112], [9.808, 3.131, 23.649], [7.368, 3.134, 23.579], [0.748, 10.132, 22.119], [9.81, 6.634, 23.643], [7.477, 6.632, 18.055], [0.655, 1.124, 17.849], [3.327, 10.22, 18.783], [5.237, 0.994, 15.045], [4.253, 0.214, 16.919], [9.8, 2.897, 18.42], [2.12, 6.634, 23.602], [4.564, 3.122, 23.647], [0.75, 3.133, 22.128], [2.584, 4.852, 19.585], [6.427, 4.261, 17.486], [10.133, 4.882, 21.834], [7.314, 8.307, 19.421], [2.156, 8.38, 21.64], [3.256, 7.491, 18.05], [4.975, 6.443, 16.211], [3.453, 2.92, 19.616], [7.405, 8.381, 21.634], [4.506, 3.486, 17.843], [10.131, 8.383, 21.828], [6.247, 3.07, 19.94], [2.16, 4.884, 21.646], [8.663, 8.382, 23.216], [3.412, 1.374, 23.225], [7.055, 1.37, 19.268], [0.274, 3.391, 16.715], [7.406, 4.89, 21.63], [2.191, 1.384, 19.341], [4.563, 10.124, 23.65], [0.876, 8.727, 17.78], [9.809, 10.132, 23.642], [8.659, 1.382, 23.213], [7.403, 1.383, 21.628], [0.972, 10.13, 19.998], [1.466, 6.587, 19.916], [10.132, 1.385, 21.829], [4.877, 1.375, 21.828], [6.345, 10.094, 19.896], [4.52, 5.091, 19.142], [4.882, 4.878, 21.837], [3.412, 8.374, 23.225], [3.449, 0.5, 13.138], [6.914, 4.995, 19.378], [8.66, 4.882, 23.217], [9.885, 9.979, 18.56], [5.994, 10.128, 22.117], [0.925, 3.171, 19.78], [2.457, 10.413, 15.934], [8.076, 2.157, 17.428], [2.156, 1.387, 21.64], [4.88, 8.376, 21.834], [2.718, 4.782, 17.439], [7.37, 6.633, 23.596], [5.581, 1.62, 17.696], [0.751, 6.633, 22.125], [5.999, 6.628, 22.122], [3.415, 4.875, 23.23], [6.899, 2.587, 15.876], [8.029, 9.566, 17.715], [3.315, 5.571, 14.447], [8.771, 4.346, 19.158], [7.68, 0.032, 15.358], [3.984, 3.96, 14.183], [2.894, 7.819, 12.335], [8.383, 2.261, 14.435], [7.619, 4.445, 15.188], [8.538, 3.988, 13.329], [3.816, 7.473, 13.847], [9.259, 0.543, 14.438], [2.094, 1.644, 13.376], [3.26, 6.397, 16.63], [1.298, 9.046, 15.991], [4.55, 9.081, 14.332], [0.514, 1.376, 14.659], [4.926, 3.511, 15.714], [9.057, 1.142, 19.424], [9.24, 0.147, 12.687], [9.214, 8.496, 19.62], [2.531, 2.78, 14.861], [0.633, 6.634, 11.944], [0.924, 1.405, 12.001], [5.404, 4.314, 13.037], [5.694, 9.36, 16.895], [6.232, 6.755, 20.124], [1.381, 2.108, 16.213]]}, "structure_after_r2SCAN": {"cell_angstrom": [10.5, 10.5, 29.0], "elements": "Si O O Si O O O O O O O O O O Si O O O O Si O Si O Si O O O Si O O Si O Si Si O O O O O Si O O Si Si Si Si Si O O O O O O Si Si O O O Si Si Si Si O O O O O O Si Si O O O O Hf O O Hf Hf O O Hf O O O O O Hf Hf O O Hf Hf O O Hf O O O O O Hf O O O Hf Hf Hf O O Hf O O O Hf O O O O O O O O Hf O Hf Hf Hf Hf O O O O O O O O Hf Hf Hf Hf O O O O Ti O O O Ti Ti Ti Ti Ti Ti O O O O O O O O O O O O Ti", "tags": "100111110011010010000000101011011001100100010100000110010011110011111001221221222221111112221121211121212221121212221122112211212111221212221111111111111111111111111111", "positions_angstrom": [[5.591, 4.993, 9.869], [6.033, 1.217, 6.385], [3.886, 8.082, 8.701], [3.036, 3.511, 10.885], [2.914, 2.088, 10.115], [0.936, 9.338, 11.874], [7.858, 9.638, 10.317], [6.714, 3.896, 9.925], [4.447, 2.524, 8.111], [1.002, 2.716, 5.348], [3.284, 3.222, 12.465], [8.322, 3.012, 11.83], [8.086, 0.843, 8.07], [1.605, 7.871, 9.881], [3.244, 1.565, 8.641], [6.092, 9.52, 7.917], [1.722, 4.382, 10.777], [9.304, 9.105, 8.119], [6.905, 5.936, 6.113], [1.547, 9.244, 5.952], [5.449, 5.414, 8.364], [9.769, 4.477, 8.58], [0.288, 3.91, 7.48], [2.596, 6.413, 6.075], [7.919, 8.072, 15.516], [10.462, 9.365, 5.672], [6.942, 1.452, 10.381], [6.982, 0.121, 7.087], [3.492, 2.126, 17.291], [4.176, 4.435, 10.323], [2.14, 1.703, 5.963], [10.431, 4.408, 12.657], [6.387, 5.805, 12.411], [4.805, 9.402, 8.888], [7.857, 9.764, 6.019], [9.016, 3.134, 9.231], [5.742, 6.986, 13.291], [8.753, 5.523, 7.89], [1.642, 5.239, 5.477], [5.081, 0.095, 13.664], [5.622, 3.816, 6.212], [9.032, 7.354, 6.056], [8.516, 5.862, 6.326], [6.61, 10.474, 10.971], [4.952, 2.414, 6.561], [10.623, 0.21, 11.574], [9.152, 8.893, 6.484], [4.192, 6.049, 6.055], [2.104, 0.169, 5.411], [2.278, 7.878, 5.37], [9.487, 4.816, 5.465], [6.292, 0.072, 12.564], [10.068, 0.349, 10.044], [5.515, 5.344, 6.728], [2.284, 7.912, 8.452], [5.286, 9.718, 10.397], [2.138, 6.531, 7.63], [2.01, 1.713, 7.599], [8.828, 10.267, 9.146], [1.609, 7.931, 11.488], [0.458, 5.193, 11.326], [7.818, 2.837, 10.311], [3.814, 0.082, 8.479], [1.738, 9.137, 7.555], [10.143, 5.314, 9.934], [10.555, 9.783, 15.478], [6.008, 6.179, 10.873], [2.678, 7.698, 15.304], [7.62, 9.475, 16.243], [0.465, 4.179, 5.89], [3.65, 2.209, 5.613], [7.975, 5.636, 12.608], [7.941, 10.299, 23.487], [2.693, 3.288, 23.505], [7.341, 6.261, 16.124], [2.694, 10.293, 23.493], [5.137, 6.785, 23.554], [2.684, 8.609, 19.32], [6.566, 3.288, 22.013], [10.381, 3.292, 23.551], [7.941, 3.296, 23.481], [1.321, 10.294, 22.021], [10.382, 6.795, 23.545], [7.957, 6.8, 17.923], [1.154, 1.288, 17.797], [3.828, 10.371, 18.728], [5.436, 1.02, 14.952], [4.7, 0.375, 16.818], [10.322, 3.065, 18.361], [2.693, 6.795, 23.503], [5.137, 3.283, 23.549], [1.323, 3.294, 22.03], [3.094, 5.01, 19.504], [6.916, 4.418, 17.37], [10.706, 5.043, 21.735], [7.836, 8.468, 19.331], [2.729, 8.541, 21.541], [3.722, 7.653, 17.92], [5.406, 6.558, 16.127], [3.982, 3.075, 19.521], [7.978, 8.542, 21.536], [4.985, 3.657, 17.751], [10.704, 8.544, 21.729], [6.808, 3.234, 19.833], [2.732, 5.046, 21.548], [9.236, 8.543, 23.118], [3.985, 1.536, 23.126], [7.571, 1.519, 19.168], [0.784, 3.537, 16.651], [7.979, 5.051, 21.532], [2.713, 1.534, 19.27], [5.136, 10.286, 23.551], [1.373, 8.87, 17.718], [10.382, 10.293, 23.544], [9.232, 1.543, 23.115], [7.976, 1.544, 21.529], [1.476, 10.286, 19.899], [2.001, 6.749, 19.833], [10.705, 1.546, 21.731], [5.45, 1.536, 21.73], [6.872, 10.249, 19.816], [5.019, 5.258, 19.037], [5.455, 5.039, 21.738], [3.985, 8.535, 23.127], [3.652, 0.594, 13.018], [7.46, 5.157, 19.26], [9.233, 5.043, 23.118], [10.374, 10.138, 18.43], [6.567, 10.289, 22.019], [1.456, 3.332, 19.705], [2.84, 10.523, 15.916], [8.605, 2.36, 17.363], [2.729, 1.548, 21.541], [5.453, 8.537, 21.736], [3.201, 4.904, 17.355], [7.943, 6.794, 23.497], [6.096, 1.78, 17.565], [1.324, 6.794, 22.026], [6.572, 6.789, 22.024], [3.988, 5.036, 23.131], [7.371, 2.79, 15.874], [8.476, 9.755, 17.637], [3.672, 5.64, 14.411], [9.327, 4.568, 19.034], [7.999, 0.282, 15.349], [4.345, 4.028, 14.118], [3.054, 7.795, 12.235], [8.793, 2.429, 14.403], [8.012, 4.633, 15.067], [8.764, 4.072, 13.226], [4.051, 7.51, 13.726], [9.607, 0.705, 14.438], [2.326, 1.77, 13.27], [3.686, 6.522, 16.538], [1.69, 9.164, 15.929], [4.711, 9.126, 14.239], [0.882, 1.513, 14.619], [5.371, 3.62, 15.605], [9.568, 1.297, 19.331], [9.453, 0.206, 12.724], [9.741, 8.642, 19.486], [2.966, 2.805, 14.787], [0.732, 6.664, 11.938], [1.097, 1.444, 11.946], [5.706, 4.393, 12.914], [6.111, 9.485, 16.845], [6.776, 6.905, 20.024], [1.839, 2.202, 16.162]]}, "run_times": ["melt and quench of 2 cells with the learned potential PET-MAD, 64 runs (168 atoms): 2,288 to 5,323 s each on 4 vCPUs (AMD EPYC, Intel Xeon).", "r²SCAN relaxation, 128 runs (168 atoms): 71 to 881 s each on 16 vCPUs (AMD EPYC, Intel Xeon).", "HSE06 single point, 4 runs (168 atoms): 429 to 846 s each on 16 vCPUs (AMD EPYC, Intel Xeon)."]}